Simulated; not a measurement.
{"series": "On α-AlF₃(01-12) at its fivefold site, SiL₄ hands one L to one Al atom, and leaves with one of the surface's halogen atoms", "what_changes": "the ligand L", "about": "These values are gathered from the members' own records, and the series may have further members that aren't given here. A pair of members is compared in the methods that have both. The methods disagree on it if two put it in opposite orders, each by more than any stated margin, and it's otherwise too close to tell if one is within that margin. Signs are counted likewise. A percentage is null where the mean size is within the margin. Agreement between methods doesn't show that they're right.", "quantities": [{"quantity": "the barrier from the lowest earlier minimum on the surface to the saddle, in eV", "methods_and_checks": ["A model of a step in thermal atomic layer etching. Materials and reagents are varied systematically, so this pair needn't be a known or workable etch. A star marks what is bound to the surface. Each gas is the one written molecule, though some would condense or form dimers, as those of Al and Ga do strongly. Plane-wave PAW DFT on slabs in the DFT code, with no zero-point terms. A learned potential proposed the structures, r²SCAN+rVV10 converged them, and any other method is a single point on those. This sort missed our check against the temperatures at which chlorosilanes begin to exchange Cl for F on fluoride powders, which tests only an order. Over 14 cases, the path's highest point over the free reagent in r²SCAN+rVV10 put 16 of 22 like pairs (73%) in the measured order, where the mark was 75% and chance gives 50%. No other reagent or sort of surface was tested. Si(CH₃)₄, which doesn't react, lay above SiCl₄ on 5 of the 5 fluorides that have both values, where the mark was 5 of 6. No single step's measured barrier was found. RPBE has no dispersion term, so can put a state that dispersion binds, as it does a large adsorbed molecule, far too high. The methods' agreement is therefore also counted without it. A search with twice the effort and another seed led DFT to a highest saddle or a product over 0.1 eV lower in 8 of 28 repeated cases (by up to 1.19 eV), and to another sort of outcome in 3. On bare oxides alone, it found a lower one in 4 of 7. "], "members": [{"member": "Br", "note": "F* + SiBr₄ → Br* + SiFBr₃. Si goes to a terminal F that isn't bonded to that Al atom. In r²SCAN+rVV10 this path's own products lie 0.3 eV above the saddle. Once the gas had left, the ligand moved to another atom.", "r²SCAN+rVV10": 0.24, "HSE06-D3(BJ)": 0.25, "rev-vdW-DF2": 0.3, "RPBE": 0.86, "ωB97M-V": 0.15}, {"member": "CH₃", "note": "F* + Si(CH₃)₄ → CH₃* + SiF(CH₃)₃. Si goes to a terminal F that isn't bonded to that Al atom. In r²SCAN+rVV10 this path's own products lie 0.9 eV above the saddle.", "r²SCAN+rVV10": 1.27, "HSE06-D3(BJ)": 1.32, "rev-vdW-DF2": 1.18, "RPBE": 1.32, "ωB97M-V": 1.2}, {"member": "Cl", "note": "F* + SiCl₄ → Cl* + SiFCl₃. Si goes to a terminal F that isn't bonded to that Al atom. In r²SCAN+rVV10 this path's own products lie 0.2 eV above the saddle. Once the gas had left, the ligand moved to another atom.", "r²SCAN+rVV10": 0.27, "HSE06-D3(BJ)": 0.38, "rev-vdW-DF2": 0.36, "RPBE": 0.83, "ωB97M-V": 0.26}], "agreement": {"margin": 0.03, "all methods but RPBE": {"on_each_member's_sign": {"agree": 3, "disagree": 0}, "on_each_pair's_order": {"agree": 2, "disagree": 0, "too_close_to_tell": 1}}, "all methods": {"on_each_member's_sign": {"agree": 3, "disagree": 0}, "on_each_pair's_order": {"agree": 2, "disagree": 0, "too_close_to_tell": 1}}, "HSE06-D3(BJ) against r²SCAN+rVV10": {"on_each_member's_sign": {"agree": 3, "disagree": 0}, "on_each_pair's_order": {"agree": 2, "disagree": 0, "too_close_to_tell": 1}, "mean_difference": 0.0567, "mean_absolute_difference_as_percent_of_the_mean_size": 9.6, "mean_absolute_difference_in_changes_between_members_as_percent_of_their_mean_size": 9.7}, "rev-vdW-DF2 against r²SCAN+rVV10": {"on_each_member's_sign": {"agree": 3, "disagree": 0}, "on_each_pair's_order": {"agree": 2, "disagree": 0, "too_close_to_tell": 1}, "mean_difference": 0.02, "mean_absolute_difference_as_percent_of_the_mean_size": 13.5, "mean_absolute_difference_in_changes_between_members_as_percent_of_their_mean_size": 17.5}, "ωB97M-V against r²SCAN+rVV10": {"on_each_member's_sign": {"agree": 3, "disagree": 0}, "on_each_pair's_order": {"agree": 2, "disagree": 0, "too_close_to_tell": 1}, "mean_difference": -0.0567, "mean_absolute_difference_as_percent_of_the_mean_size": 9.6, "mean_absolute_difference_in_changes_between_members_as_percent_of_their_mean_size": 7.8}, "RPBE against r²SCAN+rVV10": {"on_each_member's_sign": {"agree": 3, "disagree": 0}, "on_each_pair's_order": {"agree": 2, "disagree": 0, "too_close_to_tell": 1}, "mean_difference": 0.41, "mean_absolute_difference_as_percent_of_the_mean_size": 69.1, "mean_absolute_difference_in_changes_between_members_as_percent_of_their_mean_size": 55.3}}}, {"quantity": "the largest rise on the whole way from the reactants to the products, any desorption included, in eV", "methods_and_checks": ["A model of a step in thermal atomic layer etching. Materials and reagents are varied systematically, so this pair needn't be a known or workable etch. A star marks what is bound to the surface. Each gas is the one written molecule, though some would condense or form dimers, as those of Al and Ga do strongly. Plane-wave PAW DFT on slabs in the DFT code, with no zero-point terms. A learned potential proposed the structures, r²SCAN+rVV10 converged them, and any other method is a single point on those. This sort missed our check against the temperatures at which chlorosilanes begin to exchange Cl for F on fluoride powders, which tests only an order. Over 14 cases, the path's highest point over the free reagent in r²SCAN+rVV10 put 16 of 22 like pairs (73%) in the measured order, where the mark was 75% and chance gives 50%. No other reagent or sort of surface was tested. Si(CH₃)₄, which doesn't react, lay above SiCl₄ on 5 of the 5 fluorides that have both values, where the mark was 5 of 6. No single step's measured barrier was found. RPBE has no dispersion term, so can put a state that dispersion binds, as it does a large adsorbed molecule, far too high. The methods' agreement is therefore also counted without it. A search with twice the effort and another seed led DFT to a highest saddle or a product over 0.1 eV lower in 8 of 28 repeated cases (by up to 1.19 eV), and to another sort of outcome in 3. On bare oxides alone, it found a lower one in 4 of 7. "], "members": [{"member": "Br", "note": "F* + SiBr₄ → Br* + SiFBr₃. Si goes to a terminal F that isn't bonded to that Al atom. In r²SCAN+rVV10 this path's own products lie 0.3 eV above the saddle. Once the gas had left, the ligand moved to another atom. In r²SCAN+rVV10 it is the leaving molecule's desorption (with any later settling of the surface), after the exchange, from the most strongly bound state that a separate search found, into which no path was calculated. Along the path alone it's 0.58 eV.", "r²SCAN+rVV10": 1.08, "HSE06-D3(BJ)": 1.04, "rev-vdW-DF2": 0.85, "RPBE": 1.24, "ωB97M-V": 1.09}, {"member": "CH₃", "note": "F* + Si(CH₃)₄ → CH₃* + SiF(CH₃)₃. Si goes to a terminal F that isn't bonded to that Al atom. In r²SCAN+rVV10 this path's own products lie 0.9 eV above the saddle.", "r²SCAN+rVV10": 2.14, "HSE06-D3(BJ)": 2.1, "rev-vdW-DF2": 1.88, "RPBE": 1.45, "ωB97M-V": 2.04}, {"member": "Cl", "note": "F* + SiCl₄ → Cl* + SiFCl₃. Si goes to a terminal F that isn't bonded to that Al atom. In r²SCAN+rVV10 this path's own products lie 0.2 eV above the saddle. Once the gas had left, the ligand moved to another atom. In r²SCAN+rVV10 it is the leaving molecule's desorption (with any later settling of the surface), after the exchange, from the most strongly bound state that a separate search found, into which no path was calculated. Along the path alone it's 0.50 eV.", "r²SCAN+rVV10": 1.18, "HSE06-D3(BJ)": 1.08, "rev-vdW-DF2": 0.94, "RPBE": 1.22, "ωB97M-V": 1.15}], "agreement": {"margin": 0.03, "all methods but RPBE": {"on_each_member's_sign": {"agree": 3, "disagree": 0}, "on_each_pair's_order": {"agree": 3, "disagree": 0}}, "all methods": {"on_each_member's_sign": {"agree": 3, "disagree": 0}, "on_each_pair's_order": {"agree": 2, "disagree": 0, "too_close_to_tell": 1}}, "HSE06-D3(BJ) against r²SCAN+rVV10": {"on_each_member's_sign": {"agree": 3, "disagree": 0}, "on_each_pair's_order": {"agree": 3, "disagree": 0}, "mean_difference": -0.06, "mean_absolute_difference_as_percent_of_the_mean_size": 4.1, "mean_absolute_difference_in_changes_between_members_as_percent_of_their_mean_size": 5.7}, "rev-vdW-DF2 against r²SCAN+rVV10": {"on_each_member's_sign": {"agree": 3, "disagree": 0}, "on_each_pair's_order": {"agree": 3, "disagree": 0}, "mean_difference": -0.243, "mean_absolute_difference_as_percent_of_the_mean_size": 16.6, "mean_absolute_difference_in_changes_between_members_as_percent_of_their_mean_size": 2.8}, "ωB97M-V against r²SCAN+rVV10": {"on_each_member's_sign": {"agree": 3, "disagree": 0}, "on_each_pair's_order": {"agree": 3, "disagree": 0}, "mean_difference": -0.04, "mean_absolute_difference_as_percent_of_the_mean_size": 3.2, "mean_absolute_difference_in_changes_between_members_as_percent_of_their_mean_size": 10.4}, "RPBE against r²SCAN+rVV10": {"on_each_member's_sign": {"agree": 3, "disagree": 0}, "on_each_pair's_order": {"agree": 2, "disagree": 0, "too_close_to_tell": 1}, "mean_difference": -0.163, "mean_absolute_difference_as_percent_of_the_mean_size": 20.2, "mean_absolute_difference_in_changes_between_members_as_percent_of_their_mean_size": 80.2}}}, {"quantity": "the saddle's energy from the gas, in eV", "methods_and_checks": ["A model of a step in thermal atomic layer etching. Materials and reagents are varied systematically, so this pair needn't be a known or workable etch. A star marks what is bound to the surface. Each gas is the one written molecule, though some would condense or form dimers, as those of Al and Ga do strongly. Plane-wave PAW DFT on slabs in the DFT code, with no zero-point terms. A learned potential proposed the structures, r²SCAN+rVV10 converged them, and any other method is a single point on those. This sort missed our check against the temperatures at which chlorosilanes begin to exchange Cl for F on fluoride powders, which tests only an order. Over 14 cases, the path's highest point over the free reagent in r²SCAN+rVV10 put 16 of 22 like pairs (73%) in the measured order, where the mark was 75% and chance gives 50%. No other reagent or sort of surface was tested. Si(CH₃)₄, which doesn't react, lay above SiCl₄ on 5 of the 5 fluorides that have both values, where the mark was 5 of 6. No single step's measured barrier was found. RPBE has no dispersion term, so can put a state that dispersion binds, as it does a large adsorbed molecule, far too high. The methods' agreement is therefore also counted without it. A search with twice the effort and another seed led DFT to a highest saddle or a product over 0.1 eV lower in 8 of 28 repeated cases (by up to 1.19 eV), and to another sort of outcome in 3. On bare oxides alone, it found a lower one in 4 of 7. "], "members": [{"member": "Br", "note": "F* + SiBr₄ → Br* + SiFBr₃. Si goes to a terminal F that isn't bonded to that Al atom. In r²SCAN+rVV10 this path's own products lie 0.3 eV above the saddle. Once the gas had left, the ligand moved to another atom.", "r²SCAN+rVV10": -0.51, "HSE06-D3(BJ)": -0.41, "rev-vdW-DF2": -0.19, "RPBE": 1.24, "ωB97M-V": -0.54}, {"member": "CH₃", "note": "F* + Si(CH₃)₄ → CH₃* + SiF(CH₃)₃. Si goes to a terminal F that isn't bonded to that Al atom. In r²SCAN+rVV10 this path's own products lie 0.9 eV above the saddle.", "r²SCAN+rVV10": 0.33, "HSE06-D3(BJ)": 0.43, "rev-vdW-DF2": 0.44, "RPBE": 1.45, "ωB97M-V": 0.31}, {"member": "Cl", "note": "F* + SiCl₄ → Cl* + SiFCl₃. Si goes to a terminal F that isn't bonded to that Al atom. In r²SCAN+rVV10 this path's own products lie 0.2 eV above the saddle. Once the gas had left, the ligand moved to another atom.", "r²SCAN+rVV10": -0.42, "HSE06-D3(BJ)": -0.26, "rev-vdW-DF2": -0.15, "RPBE": 1.22, "ωB97M-V": -0.41}], "agreement": {"margin": 0.03, "all methods but RPBE": {"on_each_member's_sign": {"agree": 3, "disagree": 0}, "on_each_pair's_order": {"agree": 3, "disagree": 0}}, "all methods": {"on_each_member's_sign": {"agree": 1, "disagree": 2}, "on_each_pair's_order": {"agree": 2, "disagree": 0, "too_close_to_tell": 1}}, "HSE06-D3(BJ) against r²SCAN+rVV10": {"on_each_member's_sign": {"agree": 3, "disagree": 0}, "on_each_pair's_order": {"agree": 3, "disagree": 0}, "mean_difference": 0.12, "mean_absolute_difference_as_percent_of_the_mean_size": 28.6, "mean_absolute_difference_in_changes_between_members_as_percent_of_their_mean_size": 7.1}, "rev-vdW-DF2 against r²SCAN+rVV10": {"on_each_member's_sign": {"agree": 3, "disagree": 0}, "on_each_pair's_order": {"agree": 3, "disagree": 0}, "mean_difference": 0.233, "mean_absolute_difference_as_percent_of_the_mean_size": 55.6, "mean_absolute_difference_in_changes_between_members_as_percent_of_their_mean_size": 25.0}, "ωB97M-V against r²SCAN+rVV10": {"on_each_member's_sign": {"agree": 3, "disagree": 0}, "on_each_pair's_order": {"agree": 3, "disagree": 0}, "mean_difference": -0.0133, "mean_absolute_difference_as_percent_of_the_mean_size": 4.8, "mean_absolute_difference_in_changes_between_members_as_percent_of_their_mean_size": 4.8}, "RPBE against r²SCAN+rVV10": {"on_each_member's_sign": {"agree": 1, "disagree": 2}, "on_each_pair's_order": {"agree": 2, "disagree": 0, "too_close_to_tell": 1}, "mean_difference": 1.5, "mean_absolute_difference_as_percent_of_the_mean_size": 357.9, "mean_absolute_difference_in_changes_between_members_as_percent_of_their_mean_size": 75.0}}}, {"quantity": "the adsorption energy, in eV", "methods_and_checks": ["A model of a step in thermal atomic layer etching. Materials and reagents are varied systematically, so this pair needn't be a known or workable etch. A star marks what is bound to the surface. Each gas is the one written molecule, though some would condense or form dimers, as those of Al and Ga do strongly. Plane-wave PAW DFT on slabs in the DFT code, with no zero-point terms. A learned potential proposed the structures, r²SCAN+rVV10 converged them, and any other method is a single point on those. This sort missed our check against the temperatures at which chlorosilanes begin to exchange Cl for F on fluoride powders, which tests only an order. Over 14 cases, the path's highest point over the free reagent in r²SCAN+rVV10 put 16 of 22 like pairs (73%) in the measured order, where the mark was 75% and chance gives 50%. No other reagent or sort of surface was tested. Si(CH₃)₄, which doesn't react, lay above SiCl₄ on 5 of the 5 fluorides that have both values, where the mark was 5 of 6. No single step's measured barrier was found. RPBE has no dispersion term, so can put a state that dispersion binds, as it does a large adsorbed molecule, far too high. The methods' agreement is therefore also counted without it. A search with twice the effort and another seed led DFT to a highest saddle or a product over 0.1 eV lower in 8 of 28 repeated cases (by up to 1.19 eV), and to another sort of outcome in 3. On bare oxides alone, it found a lower one in 4 of 7. "], "members": [{"member": "Br", "note": "F* + SiBr₄ → Br* + SiFBr₃. The gas is bound as an adduct, by its Si to the surface's F. Once the gas had left, the ligand moved to another atom.", "r²SCAN+rVV10": -0.75, "HSE06-D3(BJ)": -0.66, "rev-vdW-DF2": -0.46, "RPBE": 0.94, "ωB97M-V": -0.69}, {"member": "CH₃", "note": "F* + Si(CH₃)₄ → CH₃* + SiF(CH₃)₃.", "r²SCAN+rVV10": -0.94, "HSE06-D3(BJ)": -0.89, "rev-vdW-DF2": -0.74, "RPBE": 0.13, "ωB97M-V": -0.89}, {"member": "Cl", "note": "F* + SiCl₄ → Cl* + SiFCl₃. Once the gas had left, the ligand moved to another atom.", "r²SCAN+rVV10": -0.69, "HSE06-D3(BJ)": -0.64, "rev-vdW-DF2": -0.52, "RPBE": 0.39, "ωB97M-V": -0.67}], "agreement": {"margin": 0.03, "all methods but RPBE": {"on_each_member's_sign": {"agree": 3, "disagree": 0}, "on_each_pair's_order": {"agree": 2, "disagree": 1}}, "all methods": {"on_each_member's_sign": {"agree": 0, "disagree": 3}, "on_each_pair's_order": {"agree": 2, "disagree": 1}}, "HSE06-D3(BJ) against r²SCAN+rVV10": {"on_each_member's_sign": {"agree": 3, "disagree": 0}, "on_each_pair's_order": {"agree": 2, "disagree": 0, "too_close_to_tell": 1}, "mean_difference": 0.0633, "mean_absolute_difference_as_percent_of_the_mean_size": 8.0, "mean_absolute_difference_in_changes_between_members_as_percent_of_their_mean_size": 16.0}, "rev-vdW-DF2 against r²SCAN+rVV10": {"on_each_member's_sign": {"agree": 3, "disagree": 0}, "on_each_pair's_order": {"agree": 2, "disagree": 1}, "mean_difference": 0.22, "mean_absolute_difference_as_percent_of_the_mean_size": 27.7, "mean_absolute_difference_in_changes_between_members_as_percent_of_their_mean_size": 48.0}, "ωB97M-V against r²SCAN+rVV10": {"on_each_member's_sign": {"agree": 3, "disagree": 0}, "on_each_pair's_order": {"agree": 2, "disagree": 0, "too_close_to_tell": 1}, "mean_difference": 0.0433, "mean_absolute_difference_as_percent_of_the_mean_size": 5.5, "mean_absolute_difference_in_changes_between_members_as_percent_of_their_mean_size": 16.0}, "RPBE against r²SCAN+rVV10": {"on_each_member's_sign": {"agree": 0, "disagree": 3}, "on_each_pair's_order": {"agree": 2, "disagree": 1}, "mean_difference": 1.28, "mean_absolute_difference_as_percent_of_the_mean_size": 161.3, "mean_absolute_difference_in_changes_between_members_as_percent_of_their_mean_size": 248.0}}}, {"quantity": "the reaction energy, in eV", "methods_and_checks": ["A model of a step in thermal atomic layer etching. Materials and reagents are varied systematically, so this pair needn't be a known or workable etch. A star marks what is bound to the surface. Each gas is the one written molecule, though some would condense or form dimers, as those of Al and Ga do strongly. Plane-wave PAW DFT on slabs in the DFT code, with no zero-point terms. A learned potential proposed the structures, r²SCAN+rVV10 converged them, and any other method is a single point on those. This sort missed our check against the temperatures at which chlorosilanes begin to exchange Cl for F on fluoride powders, which tests only an order. Over 14 cases, the path's highest point over the free reagent in r²SCAN+rVV10 put 16 of 22 like pairs (73%) in the measured order, where the mark was 75% and chance gives 50%. No other reagent or sort of surface was tested. Si(CH₃)₄, which doesn't react, lay above SiCl₄ on 5 of the 5 fluorides that have both values, where the mark was 5 of 6. No single step's measured barrier was found. RPBE has no dispersion term, so can put a state that dispersion binds, as it does a large adsorbed molecule, far too high. The methods' agreement is therefore also counted without it. A search with twice the effort and another seed led DFT to a highest saddle or a product over 0.1 eV lower in 8 of 28 repeated cases (by up to 1.19 eV), and to another sort of outcome in 3. On bare oxides alone, it found a lower one in 4 of 7. "], "members": [{"member": "Br", "note": "F* + SiBr₄ → Br* + SiFBr₃. Once the gas had left, the ligand moved to another atom. A first search with the ligand held on the reacting atom put it 0.7 eV higher in r²SCAN+rVV10.", "r²SCAN+rVV10": -0.17, "HSE06-D3(BJ)": -0.17, "rev-vdW-DF2": -0.1, "RPBE": 0.02, "ωB97M-V": -0.21}, {"member": "CH₃", "note": "F* + Si(CH₃)₄ → CH₃* + SiF(CH₃)₃.", "r²SCAN+rVV10": 1.2, "HSE06-D3(BJ)": 1.21, "rev-vdW-DF2": 1.14, "RPBE": 1.25, "ωB97M-V": 1.15}, {"member": "Cl", "note": "F* + SiCl₄ → Cl* + SiFCl₃. Once the gas had left, the ligand moved to another atom. A first search with the ligand held on the reacting atom put it 0.6 eV higher in r²SCAN+rVV10.", "r²SCAN+rVV10": -0.19, "HSE06-D3(BJ)": -0.18, "rev-vdW-DF2": -0.13, "RPBE": -0.05, "ωB97M-V": -0.21}], "agreement": {"margin": 0.03, "all methods but RPBE": {"on_each_member's_sign": {"agree": 3, "disagree": 0}, "on_each_pair's_order": {"agree": 2, "disagree": 0, "too_close_to_tell": 1}}, "all methods": {"on_each_member's_sign": {"agree": 2, "disagree": 0, "too_close_to_tell": 1}, "on_each_pair's_order": {"agree": 2, "disagree": 0, "too_close_to_tell": 1}}, "HSE06-D3(BJ) against r²SCAN+rVV10": {"on_each_member's_sign": {"agree": 3, "disagree": 0}, "on_each_pair's_order": {"agree": 2, "disagree": 0, "too_close_to_tell": 1}, "mean_difference": 0.00667, "mean_absolute_difference_as_percent_of_the_mean_size": 1.3, "mean_absolute_difference_in_changes_between_members_as_percent_of_their_mean_size": 0.7}, "rev-vdW-DF2 against r²SCAN+rVV10": {"on_each_member's_sign": {"agree": 3, "disagree": 0}, "on_each_pair's_order": {"agree": 2, "disagree": 0, "too_close_to_tell": 1}, "mean_difference": 0.0233, "mean_absolute_difference_as_percent_of_the_mean_size": 12.2, "mean_absolute_difference_in_changes_between_members_as_percent_of_their_mean_size": 9.4}, "ωB97M-V against r²SCAN+rVV10": {"on_each_member's_sign": {"agree": 3, "disagree": 0}, "on_each_pair's_order": {"agree": 2, "disagree": 0, "too_close_to_tell": 1}, "mean_difference": -0.0367, "mean_absolute_difference_as_percent_of_the_mean_size": 7.1, "mean_absolute_difference_in_changes_between_members_as_percent_of_their_mean_size": 2.2}, "RPBE against r²SCAN+rVV10": {"on_each_member's_sign": {"agree": 2, "disagree": 0, "too_close_to_tell": 1}, "on_each_pair's_order": {"agree": 2, "disagree": 0, "too_close_to_tell": 1}, "mean_difference": 0.127, "mean_absolute_difference_as_percent_of_the_mean_size": 24.4, "mean_absolute_difference_in_changes_between_members_as_percent_of_their_mean_size": 10.1}}}]}